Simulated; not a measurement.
{"formula": "Al(NO3)(SeO4)·7H2O", "space_group": "P-1", "property": "band gap", "method": {"name": "HSE06, without phonons or spin–orbit coupling, but for the values that name the coupling", "program": "dft", "known_error": "In our tests on crystals of molecules or rare-gas atoms, HSE06's gap was 2 to 4.6 eV narrower than our G₀W₀'s and 3.8 narrower than one measured band gap, though 0.3 above one edge of absorption."}, "notes": ["The nitrate ion also absorbs light near 4.1 eV, by an excitation within the ion, which a band gap leaves out (in water at 303 nm: Holliman et al., 2017, Sci. Rep. 7, 11105).", "HSE06's band edges were sought on its k-mesh, at points where the ground state's bands lie at or near their edges, and where its own levels pointed to a narrower gap. So a place that symmetry doesn't fix is usually taken from those bands, and is only rough.", "Coordinates of k are in the reciprocal axes of the conventional cell."], "values": {"band_gap_eV": 5.9, "gap_type": "indirect, but nearly direct", "valence_top_at": "zone-boundary point k = (0, 0.5, −0.5)", "conduction_bottom_at": "Γ", "least_direct_gap_eV": 5.93, "least_direct_gap_at": "near k = (0.1, −0.07, 0.26)", "band_gap_with_spin_orbit_eV": 5.9}, "structure": {"cell": {"a": 5.978, "b": 7.777, "c": 12.106, "alpha": 91.19, "beta": 101.79, "gamma": 96.27}, "sites": [["N", "2i", 0.2009, 0.2538, 0.4568], ["H", "2i", 0.0966, 0.053, 0.1302], ["H", "2i", 0.1331, 0.9838, 0.8196], ["H", "2i", 0.1374, 0.4925, 0.9191], ["H", "2i", 0.1523, 0.3099, 0.9793], ["H", "2i", 0.1705, 0.5029, 0.3515], ["H", "2i", 0.1957, 0.2338, 0.6484], ["H", "2i", 0.2223, 0.0034, 0.356], ["H", "2i", 0.2785, 0.8327, 0.4247], ["H", "2i", 0.2779, 0.3911, 0.7422], ["H", "2i", 0.3094, 0.6519, 0.576], ["H", "2i", 0.3136, 0.4941, 0.2556], ["H", "2i", 0.3207, 0.8441, 0.6147], ["H", "2i", 0.3381, 0.7637, 0.0703], ["H", "2i", 0.464, 0.8929, 0.1779], ["Al", "2i", 0.0895, 0.7549, 0.2181], ["Se", "2i", 0.4547, 0.7457, 0.848], ["O", "2i", 0.01, 0.0382, 0.8457], ["O", "2i", 0.0662, 0.371, 0.9159], ["O", "2i", 0.1709, 0.2001, 0.3561], ["O", "2i", 0.1785, 0.2802, 0.7239], ["O", "2i", 0.1836, 0.5468, 0.2764], ["O", "2i", 0.2068, 0.4125, 0.4789], ["O", "2i", 0.2248, 0.1491, 0.534], ["O", "2i", 0.2528, 0.8805, 0.3476], ["O", "2i", 0.279, 0.1994, 0.0829], ["O", "2i", 0.287, 0.691, 0.9371], ["O", "2i", 0.2958, 0.7667, 0.5484], ["O", "2i", 0.3498, 0.7913, 0.1518], ["O", "2i", 0.365, 0.9146, 0.7784], ["O", "2i", 0.4429, 0.5808, 0.7586]], "relaxed_in": "r²SCAN+rVV10", "starting_structure": "a calculated one from the Materials Project"}, "ground_state": {"method": "r²SCAN+rVV10", "program": "dft", "energy_above_hull_meV_per_atom": 0, "band_gap_eV": 4.39, "magnetic_order": "none"}, "notes_on_the_results": {"notes": ["Spin–orbit coupling doesn't change the gap in r²SCAN on this structure, and so is taken not to change HSE06's."]}, "run_times": {"this_property": ["HSE06 single point with band energies (62 atoms, 12 k-points, bands at 5 k-points): 81 s on 16 vCPUs (Intel Xeon).", "r²SCAN single point, 2 runs (62 atoms): 12 s (84 k-points) and 20 s (24 k-points) on 16 vCPUs.", "r²SCAN single point with band energies, 3 runs (62 atoms, 24 k-points): from 16 s (bands at 15 k-points) to 55 s (bands at 45 k-points) on 16 vCPUs, summing to 98 s.", "r²SCAN+SOC single point with band energies (62 atoms, 24 k-points, with a search for the band edges over many further k-points): 62 s on 16 vCPUs (Intel Xeon).", "Together these used 73 vCPU-minutes.", "Of these, the runs added for a study of the band edges with spin–orbit coupling (methods run: r²SCAN, r²SCAN+SOC) used 51 vCPU-minutes.", "A calculation may also rest on runs that weren't added for it."]}}